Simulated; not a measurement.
{"formula": "NdPt3B", "space_group": "P4mm", "property": "Seebeck coefficient against doping and temperature", "of": {"carriers": "electrons"}, "method": {"name": "Boltzmann equation at a constant relaxation time, on r²SCAN's bands with spin–orbit coupling", "program": "VASP 6.6.1 and BoltzTraP2 26.3.1", "known_error": "In our tests on six undoped semimetals at 300 K, it had the wrong sign in four, and missed the measured coefficients by 9 to 177 μV/K. In later tests with our DFT code on ScAs and WSi₂, whose bands overlap by over 1 eV, it had the right signs, and missed their small coefficients by up to 7 μV/K. Our only test on a doped crystal whose bands overlap by over 0.1 eV in r²SCAN was Cu₃SbSe₄, which is really a semiconductor, and there it missed measured coefficients by up to 340 μV/K."}, "notes": ["The bands are VASP's, with its own PAW files, since our DFT code can't give spin–orbit coupling with the PAW files that we made to hold 4f in the core. So their gap without the coupling can differ from the ground state's.", "Each mass is that of one parabolic band with as many electrons and the same conductivity or Seebeck coefficient. Those are of the electrons alone, and count the undoped crystal's own among them.", "The values without an axis are for grains of all orientations side by side.", "While one sign of carrier conducts, the coefficient depends on how the relaxation time changes with energy, and not on its length. The second set of values has scattering in proportion to the density of states, which in doped crystals missed measurements by more, nearly always falling short, and sometimes had the wrong sign. Among undoped semimetals it had the measured sign in CoSi, NbP, NbAs, TaAs and ScAs, but on r²SCAN's bands not in Fe₂VAl.", "Doping only moves the Fermi level in the static crystal's bands, which is crude at 10²¹ per cm³. Phonon drag and polarons are left out, and whether the crystal can be so doped or so heated isn't calculated.", "The remaining notes are on the crystal's structure and ground state.", "Nd is calculated as trivalent, with its 4f electrons held in the core, so their moment and levels are left out. Its PAW file is pslibrary's, regenerated with an added f projector that was set by agreement with VASP.", "The ground state's values with spin–orbit coupling are our DFT code's without it, plus the changes that VASP finds in r²SCAN, since our DFT code can't add it with our PAW files that hold 4f electrons in the core."], "caution": "Some of these results are doubtful; see the notes after them.", "values": {"net_doping_per_cm3": [1e+18, 1e+19, 1e+20, 1e+21], "seebeck_coefficient_microvolt_per_K": {"300 K": [-2, -2, -2, -3], "600 K": [-4, -4, -4, -6], "900 K": [-4, -4, -4, -7]}, "seebeck_coefficient_with_scattering_by_density_of_states_microvolt_per_K": {"300 K": [3, 3, 3, 10], "600 K": [8, 8, 8, 16], "900 K": [10, 10, 11, 20]}, "seebeck_coefficient_by_axis_microvolt_per_K": {"a": {"300 K": [0, 0, 0, -1], "600 K": [0, 0, 0, -1], "900 K": [1, 1, 1, -1]}, "c": {"300 K": [-5, -5, -6, -6], "600 K": [-10, -10, -10, -13], "900 K": [-13, -13, -13, -18]}}, "conductivity_over_relaxation_time_1e18_per_ohm_m_s": {"300 K": [290, 290, 290, 300], "600 K": [290, 290, 290, 300], "900 K": [290, 290, 290, 300]}, "conductivity_over_relaxation_time_by_axis_1e18_per_ohm_m_s": {"a": {"300 K": [270, 270, 270, 270], "600 K": [270, 270, 270, 270], "900 K": [270, 270, 270, 270]}, "c": {"300 K": [320, 320, 320, 350], "600 K": [320, 320, 320, 350], "900 K": [320, 320, 320, 350]}}, "undoped_seebeck_coefficient_microvolt_per_K": {"300 K": -2, "600 K": -4, "900 K": -4}, "undoped_seebeck_coefficient_with_scattering_by_density_of_states_microvolt_per_K": {"300 K": 3, "600 K": 8, "900 K": 10}, "undoped_seebeck_coefficient_by_axis_microvolt_per_K": {"a": {"300 K": 0, "600 K": 0, "900 K": 1}, "c": {"300 K": -5, "600 K": -10, "900 K": -13}}, "undoped_conductivity_over_relaxation_time_1e18_per_ohm_m_s": {"300 K": 290, "600 K": 290, "900 K": 290}, "undoped_conductivity_over_relaxation_time_by_axis_1e18_per_ohm_m_s": {"a": {"300 K": 270, "600 K": 270, "900 K": 270}, "c": {"300 K": 320, "600 K": 320, "900 K": 320}}, "undoped_carriers_of_each_sign_per_cm3": {"300 K": 1.9e+21, "600 K": 2e+21, "900 K": 2e+21}, "fermi_level_above_the_conduction_band_bottom_eV": {"300 K": [0.97, 0.97, 0.99, 1.09], "600 K": [0.97, 0.97, 0.98, 1.09], "900 K": [0.97, 0.97, 0.98, 1.08]}, "conductivity_mass_in_electron_masses": {"300 K": [0.35, 0.35, 0.35, 0.39], "600 K": [0.35, 0.35, 0.36, 0.39], "900 K": [0.36, 0.36, 0.36, 0.4]}, "seebeck_mass_in_electron_masses": {"300 K": [0.62, 0.62, 0.62, 0.67], "600 K": [0.6, 0.6, 0.61, 0.66], "900 K": [0.6, 0.6, 0.6, 0.66]}, "highest_power_factor_over_relaxation_time_1e10_W_per_m_K2_s": {"300 K": 0.3, "600 K": 0.96, "900 K": 1.6}, "doping_at_that_power_factor_per_cm3": {"300 K": 1e+21, "600 K": 1e+21, "900 K": 1e+21}, "seebeck_coefficient_at_that_power_factor_microvolt_per_K": {"300 K": -3, "600 K": -6, "900 K": -7}, "overlap_of_these_bands_eV": 2.08}, "structure": {"cell": {"a": 4.02, "c": 5.079}, "sites": [["Nd", "1a", 0, 0, 0], ["Pt", "1b", 0.5, 0.5, 0.1162], ["Pt", "2c", 0.5, 0, 0.5168], ["B", "1b", 0.5, 0.5, 0.704]], "relaxed_in": "r²SCAN", "starting_structure": "a measured one from the Crystallography Open Database"}, "ground_state": {"method": "r²SCAN", "program": "our DFT code", "energy_above_hull_meV_per_atom": 0, "magnetic_order_without_4f_moments": "none"}, "notes_on_the_results": {"notes": ["The undoped crystal's own electrons and holes change the coefficient by 10 μV/K or more up to 10²⁰ per cm³ at 300 K, up to 10²¹ at 600 K and up to 10²¹ at 900 K, and the second set's often at heavier doping and lower temperature too. Those values hang on the overlap, and on giving electrons and holes the same relaxation time. r²SCAN can close a real gap. In our DFT code and without spin–orbit coupling, HSE06 gives these bands no gap.", "The bands have an overlap of 2.08 eV, against an overlap of 2.20 eV without spin–orbit coupling. A narrow gap or an overlap can change much with the method, and these results with it. The 4f electrons of Nd are held in the core. That leaves out their moments, which would scatter the carriers, and their levels, which may lie in the gap and trap them.", "Within 0.3 eV of their bottom, the conduction bands have minima at a point near k = (0.47, 0.02, 0.5) (4 valleys, in one spin–orbit branch). Here k is in the reciprocal axes of the conventional cell. Valleys with a barrier of under 15 meV between them count as one. Where the coupling parts the spins, a valley that is named for a point may lie beside it.", "BoltzTraP2 interpolated the bands from 811 k-points that symmetry leaves distinct, and misses further points in and around the overlap by about 7 meV.", "If the real crystal has a gap, even HSE06 may leave it too narrow or closed, since the structure was relaxed without one, which can move the bonds that set it.", "The undoped values hang on the overlap, and the coefficient above all on the assumption that electrons and holes have the same relaxation time. At 300, 600 and 900 K the two sets disagree even in its sign, so the bands alone don't settle it.", "The highest power factor is sought among the dopings of 10¹⁷ to 10²¹ per cm³ that give the coefficient the carriers' own sign, and leave the Fermi level within 0.5 eV of the overlap. At 300, 600 and 900 K it is still rising at one of those limits. At 300, 600 and 900 K its coefficient is under 100 μV/K in size, so the carriers' own conduction of heat would leave a poor thermoelectric."]}, "run_times": {"this_property": ["VASP, r²SCAN single point, 2 runs (5 atoms): 25 s (64 k-points, light settings) and 57 s (588 k-points) on 4 vCPUs (AMD EPYC).", "VASP, r²SCAN single point with band energies (5 atoms, 500 k-points, bands at 157 k-points): 2.8 min on 4 vCPUs (AMD EPYC).", "VASP, r²SCAN+SOC single point with band energies, 4 runs (5 atoms, 600 k-points): from 9.6 min (bands at 60 k-points) to 20 min (bands at 255 k-points) on 16 vCPUs (Intel Xeon), summing to 68 min.", "BoltzTraP2, band interpolation and Boltzmann transport (5 atoms, 18 bands, 811 irreducible k-points): 59 s on 4 vCPUs (AMD EPYC).", "BoltzTraP2, band interpolation and search for valleys (5 atoms, 18 bands, 811 irreducible k-points): 45 s on 4 vCPUs (AMD EPYC).", "Together these used 19 vCPU-hours."]}}